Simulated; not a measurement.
{"formula": "CsAsPo2", "space_group": "R-3m", "property": "band gap", "method": {"name": "HSE06, without phonons or spin–orbit coupling, but for the values that name the coupling", "program": "dft", "known_error": "In our tests on 27 semiconductors to which it gave under 1 eV, HSE06 missed the measured gap by 0.2 eV on average."}, "notes": ["HSE06's band edges were sought on its k-mesh, at points where the ground state's bands lie at or near their edges, and where its own levels pointed to a narrower gap. So a place that symmetry doesn't fix is usually taken from those bands, and is only rough.", "The change that spin–orbit coupling makes to the gap is from HSE06 made self-consistent with it.", "In our tests on 16 gaps under 4 eV, HSE06 with the coupling was 0.2 eV narrower than measured on average, and it can be 1 eV narrower in an ionic crystal.", "Coordinates of k are in the reciprocal axes of the conventional cell.", "The remaining notes are on the crystal's structure and ground state.", "Nearly all the compounds of Po from which the hull is built are copies of like elements' compounds, so a missing competing phase is likelier than usual."], "caution": "Some of these results are doubtful; see the notes after them.", "structure": {"cell": {"a": 4.388, "c": 27.224}, "sites": [["Cs", "3a", 0, 0, 0], ["As", "3b", 0, 0, 0.5], ["Po", "6c", 0, 0, 0.2263]], "relaxed_in": "r²SCAN+rVV10", "starting_structure": "a guess, made by putting other elements into a structure that a learned potential had relaxed, and scaling its cell"}, "values": {"band_gap_eV": 0.42, "gap_type": "indirect", "valence_top_at": "near k = (0.09, 0.09, 0)", "conduction_bottom_at": "zone-boundary point k = (0, 0, 1.5)", "least_direct_gap_eV": 0.62, "least_direct_gap_at": "zone-boundary point k = (0, 0, 1.5)", "band_gap_with_spin_orbit_eV": 0.0}, "ground_state": {"method": "r²SCAN+rVV10", "program": "dft", "energy_above_hull_meV_per_atom": 182, "band_gap_eV": 0.29, "band_gap_with_spin_orbit_eV": 0.0, "magnetic_order": "none"}, "notes_on_the_results": {"notes": ["With the coupling, any gap is under 0.05 eV.", "The remaining notes are on the crystal's structure and ground state.", "Another structure of this formula, one built by analogy with a form of CsAsTe₂, in space group P2_1/c, lies 83 meV per atom below the crystal."]}, "run_times": {"this_property": ["HSE06 single point with band energies, 2 runs (4 atoms, 100 k-points): 30 s (bands at 4 k-points) and 59 s (bands at 3 k-points) on 16 vCPUs (Intel Xeon).", "HSE06+SOC single point with band energies (4 atoms, 100 k-points, bands at 2 k-points): 3.0 min on 16 vCPUs (Intel Xeon).", "Together these used 72 vCPU-minutes."]}}